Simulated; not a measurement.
{"formula": "LiNiAmF6", "space_group": "P-31c", "property": "relaxed structure and formation energy", "method": {"name": "r²SCAN+U (U = 2.4 eV on Ni)", "program": "dft", "known_error": "On oxides and halides with a U in our tests, it missed measured formation enthalpies by 0.03 eV per atom and volumes by 1% on average."}, "notes": ["DFT took every step of the relaxation. No distortion of lower symmetry was looked for, except any that an order of spins or orbitals brings, so the crystal may be unstable against one.", "The values with spin–orbit coupling rest on a further run, with no atom moved and the spins started along c. All the others leave it out. With Pa to Cm we haven't tested the coupling's effect on the formation energy against measurement, and it can differ much between functionals and between programs.", "The hull is built from a list of measured and predicted phases of these elements, in the same method. Most of those were relaxed by a learned potential and then loosely by DFT, which in a few left the potential's cell as it was.", "The energies of the metals with a U, and of O₂, F₂ and Cl₂, each have a shift that is fitted to measured formation enthalpies.", "In our tests on fluorides of Cr and Co, the method favoured the metal's higher valence by about 0.2 eV per metal atom, which bears on the energy above the hull.", "The density takes Am's mass number as 243.", "Through its 6 F, Li shares edges with 3 Ni, and corners with 6 Am. Through its 6 F, Ni shares edges with 3 Li, and corners with 6 Am. Through its 6 F, Am shares corners with 6 Li and 6 Ni.", "Our list of phases has no other structure of this formula, so none was compared.", "Nearly all the compounds of Am from which the hull is built are copies of like elements' compounds, so a missing competing phase is likelier than usual.", "A partly filled 5f shell has several states in r²SCAN, and a calculation can end in one that is up to 0.1 eV per atom above the lowest, with another gap and another ranking of the magnetic orders. In our tests against measurement, r²SCAN bound trivalent americium too weakly, by about 0.8 eV for each Am atom, and tetravalent by 0.4. So it can make americium divalent where it really isn't.", "The moments on americium are the spins alone, without the orbital moment. In trivalent americium, the usual kind, the orbital moment cancels the spin, so americium may really have no moment.", "Americium has no stable isotope, so this crystal is radioactive.", "Its two gaps alone don't show whether spin–orbit coupling has inverted the bands.", "With spin–orbit coupling a gap in r²SCAN+U is usually too narrow, unless the bands are inverted, so it needn't be nearer the real one than the gap without.", "r²SCAN+U can choose the wrong magnetic order, or give one to a crystal that really has none."], "caution": "Some of these results are doubtful; see the notes after them.", "structure": {"cell": {"a": 5.138, "c": 10.124}, "sites": [["Li", "2c", "1/3", "2/3", 0.25], ["Ni", "2d", "2/3", "1/3", 0.25], ["Am", "2b", 0, 0, 0], ["F", "12i", 0.0021, 0.3564, 0.6386]], "relaxed_in": "r²SCAN+U (U = 2.4 eV on Ni)", "before_relaxation": {"source": "a guess, made by putting other elements into another crystal's structure, with its cell estimated from like compounds, by learned potentials and a fit to DFT's volumes", "space_group": "P-31c", "cell": {"a": 5.089, "c": 10.034}, "sites": [["Li", "2c", "1/3", "2/3", 0.25], ["Ni", "2d", "2/3", "1/3", 0.25], ["Am", "2b", 0, 0, 0], ["F", "12i", 0.0025, 0.3545, 0.6382]]}}, "values": {"formation_energy_eV_per_atom": -3.217, "energy_above_hull_meV_per_atom": 58, "band_gap_eV": 0.81, "gap_is_direct": false, "least_direct_gap_eV": 0.83, "density_g_per_cm3": 6.07, "volume_Å3_per_atom": 12.86, "magnetic_order": "ferrimagnetic", "kind_of_order_is_decided_in_this_method": false, "net_moment_μB_per_formula_unit": 4.0, "formation_energy_with_spin_orbit_eV_per_atom": -3.227, "band_gap_with_spin_orbit_eV": 0.55, "dimensions_of_bonding": 3, "is_polar": false, "nearest_neighbours_Å": {"Ni–F": 2.0, "Li–F": 2.01, "Am–F": 2.3}, "neighbours": {"Li": "6 F at 2.01 Å [LiF₆ octahedron, angles 84 to 93°]", "Ni": "6 F at 2.00 Å [NiF₆ octahedron, angles 85 to 93°]", "Am": "6 F at 2.30 Å [AmF₆ octahedron, angles 87 to 93°]", "F": "1 Ni at 2.00 Å, 1 Li at 2.01 Å and 1 Am at 2.30 Å"}, "shortest_distances_of_other_pairs_Å": {"Li–Ni": 2.97, "Li–Am": 3.9, "Ni–Am": 3.9}, "lowest_mixture_of_other_formulas": [{"formula": "AmF3", "space_group": "P6_3cm", "share_of_atoms": 0.444, "formation_energy_eV_per_atom": -4.048, "structure_is_by_analogy": true}, {"formula": "NiF2", "space_group": "P4_2/mnm", "share_of_atoms": 0.333, "formation_energy_eV_per_atom": -2.309, "structure_is_from": "the Materials Project"}, {"formula": "LiF", "space_group": "Fm-3m", "share_of_atoms": 0.222, "formation_energy_eV_per_atom": -3.182, "structure_is_from": "the Materials Project"}], "energy_above_that_mixture_meV_per_atom": 58}, "notes_on_the_results": {"notes": ["The formation energy is relative to bcc Li, Ni's fitted energy, distorted double hcp Am (antiferromagnetic in r²SCAN, unlike the real metal) and F₂'s fitted energy.", "The relaxed crystal is itself among the listed phases, one built by analogy with a form of LiSrNiF₆.", "The magnetic order is undecided, since the lowest states are too close to rank with confidence.", "The gap depends on the order: in r²SCAN+U and on the same k-points, another state, with opposed spins and no net moment, has a gap that is 0.07 eV wider.", "A distortion to a lower symmetry strains the crystal by up to 2.3% and shifts atoms by up to 0.05 Å, which is averaged out in the structure that is given.", "Occupations of the d shells' natural orbitals, out of 1 for each spin, with U = 2.4 eV on Ni: Ni, majority 1.00 × 5 and minority 1.00 × 3, 0.10 × 2.", "The band gap is indirect, from M to Γ. Both edges of the gap belong to the majority spin. The least direct gap within one spin lies at M. r²SCAN puts the filled 5f levels of americium too high and the empty ones too low, so the real gap may be much wider than r²SCAN's, as it was by 1.5 to 2 eV in our tests of three dioxides."]}, "run_times": {"relaxation_and_ground_state": ["r²SCAN+U single point, 6 runs (18 atoms, spin-polarised): from 41 s (48 k-points) to 90 s (150 k-points, light settings) on 4 vCPUs (Intel Xeon), summing to 5.7 min.", "r²SCAN+U single point, 22 runs (spin-polarised): from 24 s (18 atoms, 108 k-points, light settings) to 6.4 min (36 atoms, 128 k-points) on 16 vCPUs (Intel Xeon), summing to 49 min.", "r²SCAN+U search for the lowest filling of the orbitals (18 atoms, 12 k-points, spin-polarised, light settings): 4.2 min on 4 vCPUs (Intel Xeon).", "r²SCAN+U relaxation, 4 runs (spin-polarised): from 3.4 min (18 atoms, 256 k-points, 6 steps) to 9.5 min (36 atoms, 54 k-points, 7 steps) on 16 vCPUs (Intel Xeon), summing to 25 min.", "r²SCAN+U single point with band energies, 3 runs (18 atoms, spin-polarised): from 30 s (160 k-points, bands at 10 k-points) to 59 s (60 k-points, bands at 13 k-points) on 16 vCPUs, summing to 2.2 min.", "r²SCAN+U+SOC single point with band energies, 2 runs (18 atoms, 60 k-points): 3.5 min (bands at 13 k-points) and 16 min (with a search for the band edges over many further k-points) on 16 vCPUs (Intel Xeon).", "Together these used 26 vCPU-hours."]}}